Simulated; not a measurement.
{"formula": "Sr5La5CuNi4O20", "space_group": "P1", "property": "Bader charges", "method": {"name": "r²SCAN+U (U = 3 eV on Cu and 2.4 eV on Ni), with Bader's analysis of the density", "program": "our DFT code", "known_error": "In our tests on over 100 crystals, our DFT code's and VASP's mean charges of an element differed by 0.01 e in the median, and by about 0.3 e at most, in perchlorates, where our DFT code's match a calculation with all the electrons."}, "notes": ["Sites are numbered by element in the order of the structure's list, and are given only where an element's atoms differ by 0.05 e or more.", "A Bader charge is not an oxidation state: in a salt it's usually smaller, and in an alloy it also counts how the atoms share the space.", "Our own script averages the atoms' charges, and gives any maximum of the density on a bond between two like atoms of a non-metal or metalloid to those atoms.", "Electrons between the atoms, as in an electride, count as an atom's unless the density has a maximum there.", "The remaining notes are on the crystal's structure and ground state.", "r²SCAN+U can choose the wrong magnetic order, or give one to a crystal that really has none."], "caution": "The crystal's structure or ground state is in some doubt; see the notes after the results.", "values": {"mean_charges_e": {"Sr": 1.59, "La": 2.11, "Cu": 1.31, "Ni": 1.42, "O": -1.27}, "charges_of_unlike_sites_e": {"Ni1": 1.47, "Ni2": 1.42, "Ni3": 1.4, "Ni4": 1.38, "O1": -1.29, "O2": -1.33, "O3": -1.34, "O4": -1.35, "O5": -1.33, "O6": -1.33, "O7": -1.34, "O8": -1.32, "O9": -1.31, "O10": -1.29, "O11": -1.23, "O12": -1.23, "O13": -1.2, "O14": -1.23, "O15": -1.23, "O16": -1.23, "O17": -1.2, "O18": -1.21, "O19": -1.25, "O20": -1.24}, "mean_basin_volumes_Å3": {"Sr": 15.9, "La": 17.8, "Cu": 7.6, "Ni": 7.2, "O": 12.6}}, "structure": {"cell": {"a": 6.768, "b": 8.589, "c": 8.583, "alpha": 90.05, "beta": 67.53, "gamma": 82.69}, "sites": [["Sr", "1a", 0, 0, 0], ["Sr", "1a", -0.001, 0.5992, 0.8026], ["Sr", "1a", 0.0001, 0.2, 0.6033], ["Sr", "1a", 0.0004, 0.3998, 0.2001], ["Sr", "1a", 0.4317, 0.8562, 0.5716], ["La", "1a", 0.4406, 0.2562, 0.7681], ["La", "1a", 0.4429, 0.0553, 0.171], ["La", "1a", 0.4434, 0.4572, 0.3705], ["La", "1a", 0.4444, 0.6549, 0.9673], ["La", "1a", 0.9889, 0.8005, 0.4049], ["Cu", "1a", 0.7245, 0.728, 0.1842], ["Ni", "1a", 0.7183, 0.9277, 0.7856], ["Ni", "1a", 0.7264, 0.3264, 0.9837], ["Ni", "1a", 0.7247, 0.1286, 0.3846], ["Ni", "1a", 0.7251, 0.5266, 0.5846], ["O", "1a", 0.032, 0.8943, 0.6834], ["O", "1a", 0.0548, 0.2914, 0.8856], ["O", "1a", 0.0563, 0.0861, 0.2892], ["O", "1a", 0.0598, 0.5052, 0.4806], ["O", "1a", 0.0616, 0.6962, 0.0895], ["O", "1a", 0.3749, 0.7626, 0.2822], ["O", "1a", 0.3945, 0.5485, 0.6875], ["O", "1a", 0.3974, 0.1727, 0.4816], ["O", "1a", 0.3986, 0.3574, 0.0813], ["O", "1a", 0.4002, 0.9614, 0.8873], ["O", "1a", 0.7107, 0.8314, 0.9844], ["O", "1a", 0.7103, 0.5292, 0.088], ["O", "1a", 0.7098, 0.1238, 0.8862], ["O", "1a", 0.7152, 0.4245, 0.791], ["O", "1a", 0.7137, 0.2304, 0.1838], ["O", "1a", 0.7107, 0.7306, 0.6895], ["O", "1a", 0.7109, 0.0274, 0.5916], ["O", "1a", 0.7202, 0.3269, 0.4859], ["O", "1a", 0.7138, 0.9323, 0.2887], ["O", "1a", 0.7139, 0.6286, 0.388]], "relaxed_in": "r²SCAN+U (U = 3 eV on Cu and 2.4 eV on Ni)", "starting_structure": "a calculated one from the Materials Project"}, "ground_state": {"method": "r²SCAN+U", "program": "our DFT code", "energy_above_hull_meV_per_atom": 2, "magnetic_order": "ferrimagnetic", "kind_of_order_is_decided_in_this_method": false}, "notes_on_the_results": {"notes": ["The remaining notes are on the crystal's structure and ground state.", "The magnetic order is undecided, since the lowest states are too close to rank with confidence.", "The gap depends on the order: in r²SCAN+U and on the same k-points, another state, with opposed spins and no net moment, has a gap of 0.30 eV.", "The crystal comes out as a metal with its U, which suits insulators: a U favours moments, and an order of charges or orbitals that would open a gap can be missed."]}, "run_times": {"this_property": ["Our DFT code, r²SCAN+U single point with Bader charges (35 atoms, 256 k-points, spin-polarised): 5.6 min on 32 vCPUs (AMD EPYC)."]}}